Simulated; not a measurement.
{"formula": "Sr3Pd8Bi", "space_group": "R3m", "property": "orbital make-up of the electronic states", "method": {"name": "r²SCAN, with Löwdin's projections of the states", "program": "our DFT code", "known_error": "In our tests on 61 crystals, our DFT code and VASP agreed within 0.05 eV on a centre and 1 point on a share nine times in ten, but another choice of orbitals often changes a share by 10 to 60% of itself, and typically moves a centre by 0.1 eV, or by 0.3 for an early metal's d and 0.7 for a metal's p."}, "notes": ["Our DFT code projects the states on free atoms' orbitals, made orthogonal by Löwdin's method, and our own script averages over energy, so counts and shares are approximate.", "A shell's centre is the mean energy of the middle 80% of its filled states, over all its element's atoms, and its marks are the means around their 10% and 90% points. Its count includes its share of the bonds, so a formally empty shell has one too.", "Energies are from the Fermi level, and states are counted down to −12 eV, or −17 for Bi 6s and Bi 6p. A shell may have gaps between its marks, so its centre is a mean and needn't be a level. Weight in a distant band can pull a mark far out, and the centre too.", "Densities of states are of both spins, and are converged to about 5%, except beside narrow peaks and in dips. Those at the Fermi level are averaged over about 0.1 eV, so beside a steep edge they take in its tail.", "The rest of the states lies in shells that aren't named, such as most elements' outer s, or in no orbital, as between the atoms. Most metals' empty p shells aren't projected on, so their neighbours' counts and shares take in part of that weight.", "The empty d shell of Sr is projected on for the shares, and not for the counts.", "The d shell of Sr is wide enough to take in part of the neighbours' states, so its weight at the Fermi level can be too high.", "These states are calculated without spin–orbit coupling, which would split Bi 6p."], "structure": {"cell": {"a": 5.565, "c": 26.872}, "sites": [["Sr", "3a", 0, 0, 0], ["Sr", "3a", 0, 0, 0.1288], ["Sr", "3a", 0, 0, 0.5126], ["Pd", "3a", 0, 0, 0.3145], ["Pd", "3a", 0, 0, 0.8154], ["Pd", "9b", 0.1655, 0.8345, 0.3992], ["Pd", "9b", 0.166, 0.834, 0.8991], ["Bi", "3a", 0, 0, 0.6421]], "relaxed_in": "r²SCAN", "starting_structure": "a calculated one from the Alexandria database"}, "values": {"filled_shells": {"Pd 4d": {"electrons_per_atom": 9.5, "centre_eV": -2.55, "lower_mark_eV": -4.0, "upper_mark_eV": -1.1}, "Bi 6s": {"electrons_per_atom": 1.8, "centre_eV": -11.1, "lower_mark_eV": -11.6, "upper_mark_eV": -4.5}, "Bi 6p": {"electrons_per_atom": 3.3, "centre_eV": -3.28, "lower_mark_eV": -4.9, "upper_mark_eV": -0.3}}, "states_at_the_fermi_level_per_eV_per_atom": 0.61, "mean_states_per_eV_per_atom_in_ranges_from_the_fermi_level": {"−1.5 to 0 eV": 0.92, "−0.3 to 0 eV": 0.63, "0 to 0.3 eV": 0.59, "0 to 1.5 eV": 0.37}, "shares_at_the_fermi_level_percent": {"Pd 4d": 62, "Bi 6p": 15, "Sr 4d": 10, "the rest": 12}, "states_at_the_fermi_level_per_eV_per_atom_of_its_element": {"Sr 4d": 0.24, "Pd 4d": 0.57, "Bi 6s": 0.028, "Bi 6p": 1.12}}, "ground_state": {"method": "r²SCAN", "program": "our DFT code", "energy_above_hull_meV_per_atom": 55, "magnetic_order": "none"}, "notes_on_the_results": {"notes": ["Within 1.5 eV of the Fermi level the density of states, per eV and atom and averaged over about 0.1 eV, is highest (2.59) at the lower end of that range. Within 1.5 eV of the Fermi level it is lowest (0.23) at +1.05 eV."]}, "run_times": {"this_property": ["Our DFT code, r²SCAN single point with density of states, 2 runs (12 atoms, 8×8×8 k-mesh, 14×14×14 k-mesh for the density of states): 1.7 to 1.9 min each on 16 vCPUs (Intel Xeon).", "Of these, the runs added for the analysis of the shells (methods run: r²SCAN) used 30 vCPU-minutes.", "Of these, the runs added for the analysis of the Fermi level (methods run: r²SCAN) used 27 vCPU-minutes.", "A calculation may also rest on runs that weren't added for it."]}}